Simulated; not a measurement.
{"formula": "SrHfS3", "space_group": "Pnma", "property": "Seebeck coefficient against doping and temperature", "of": {"carriers": "holes"}, "method": {"name": "Boltzmann equation at a constant relaxation time, on HSE06's bands with spin–orbit coupling, as our own script fitted them to its levels and r²SCAN's", "program": "The DFT code and BoltzTraP2 26.3.1", "known_error": "In our only tests with gaps over 1 eV in r²SCAN, on three oxides and TiCoSb, whose gaps reach 2.2 eV, it fell short of all 14 measured coefficients, typically by a third. Our checks add no k-points between the lines that a note describes, so a value can occasionally be off by several times what they show, above all where many bands cross near an edge, as in a supercell."}, "notes": ["Each mass is that of one parabolic band with as many holes and the same conductivity or Seebeck coefficient.", "The values without an axis are for grains of all orientations side by side.", "While one sign of carrier conducts, the coefficient depends on how the relaxation time changes with energy, and not on its length. The second set of values has scattering in proportion to the density of states, which in doped crystals missed measurements by more, nearly always falling short, and sometimes had the wrong sign.", "Doping only moves the Fermi level in the static crystal's bands, which is crude at 10²¹ per cm³. Phonon drag and polarons are left out, and whether the crystal can be so doped or so heated isn't calculated.", "The remaining notes are on the crystal's structure and ground state.", "The gap in r²SCAN is typically 20 to 30% too narrow, by our tests.", "With spin–orbit coupling a gap in r²SCAN is usually too narrow, so it needn't be nearer the real one than the gap without."], "caution": "Some of these results are doubtful; see the notes after them.", "structure": {"cell": {"a": 7.088, "b": 9.746, "c": 6.741}, "sites": [["Sr", "4c", 0.0768, 0.25, 0.4768], ["Hf", "4a", 0, 0, 0], ["S", "4c", 0.4823, 0.25, 0.5941], ["S", "8d", 0.1981, 0.548, 0.694]], "relaxed_in": "r²SCAN", "starting_structure": "a calculated one from the Materials Project"}, "values": {"net_doping_per_cm3": [1e+18, 1e+19, 1e+20, 1e+21], "seebeck_coefficient_microvolt_per_K": {"300 K": [454, 265, 111, 49], "600 K": [578, 382, 203, 96], "900 K": [670, 473, 285, 142]}, "seebeck_coefficient_with_scattering_by_density_of_states_microvolt_per_K": {"300 K": [366, 182, 50, -22], "600 K": [482, 287, 110, -16], "900 K": [561, 364, 174, 18]}, "seebeck_coefficient_by_axis_microvolt_per_K": {"a": {"300 K": [468, 275, 111, 59], "600 K": [586, 390, 210, 110], "900 K": [683, 486, 297, 156]}, "b": {"300 K": [437, 249, 103, 40], "600 K": [562, 367, 190, 85], "900 K": [656, 459, 271, 136]}, "c": {"300 K": [469, 278, 119, 48], "600 K": [590, 394, 212, 93], "900 K": [675, 477, 287, 135]}}, "conductivity_over_relaxation_time_1e18_per_ohm_m_s": {"300 K": [0.048, 0.46, 3.9, 20], "600 K": [0.034, 0.34, 3.0, 17], "900 K": [0.023, 0.22, 2.1, 14]}, "conductivity_over_relaxation_time_by_axis_1e18_per_ohm_m_s": {"a": {"300 K": [0.039, 0.39, 3.5, 18], "600 K": [0.03, 0.3, 2.7, 16], "900 K": [0.021, 0.21, 1.9, 14]}, "b": {"300 K": [0.063, 0.59, 4.5, 19], "600 K": [0.04, 0.39, 3.3, 16], "900 K": [0.024, 0.24, 2.2, 14]}, "c": {"300 K": [0.042, 0.41, 3.8, 22], "600 K": [0.033, 0.33, 3.0, 19], "900 K": [0.023, 0.23, 2.1, 15]}}, "fermi_level_below_the_valence_band_top_eV": {"300 K": [-0.07, 0.0, 0.09, 0.27], "600 K": [-0.21, -0.09, 0.05, 0.23], "900 K": [-0.4, -0.22, -0.03, 0.18]}, "conductivity_mass_in_electron_masses": {"300 K": [0.59, 0.61, 0.72, 1.4], "600 K": [0.82, 0.83, 0.93, 1.6], "900 K": [1.2, 1.3, 1.3, 2.0]}, "seebeck_mass_in_electron_masses": {"300 K": [0.74, 0.77, 0.88, 1.6], "600 K": [0.96, 0.98, 1.1, 1.7], "900 K": [1.3, 1.3, 1.4, 1.9]}, "highest_power_factor_over_relaxation_time_1e10_W_per_m_K2_s": {"300 K": 4.9, "600 K": 16, "900 K": 28}, "doping_at_that_power_factor_per_cm3": {"300 K": 7e+19, "600 K": 1e+21, "900 K": 1e+21}, "seebeck_coefficient_at_that_power_factor_microvolt_per_K": {"300 K": 130, "600 K": 96, "900 K": 142}, "with_a_coefficient_of_at_least_100_microvolt_per_K": {"highest_power_factor_over_relaxation_time_1e10_W_per_m_K2_s": {"600 K": 16}, "doping_at_that_power_factor_per_cm3": {"600 K": 9e+20}, "seebeck_coefficient_at_that_power_factor_microvolt_per_K": {"600 K": 100}}, "gap_of_these_bands_eV": 2.22}, "ground_state": {"method": "r²SCAN", "program": "dft", "energy_above_hull_meV_per_atom": 7, "magnetic_order": "none"}, "notes_on_the_results": {"notes": ["The bands are r²SCAN's, corrected by a fit to HSE06's own levels at 35 k-points. Near the edges the fit misses a point that is left out of it by about 4 meV, on average.", "The bands have a gap of 2.22 eV, against a gap of 1.71 eV in r²SCAN with spin–orbit coupling.", "Within 0.3 eV of their top, the valence bands have maxima at Γ (one valley), at Γ (one valley, 0.03 eV lower) and at Γ (one valley, 0.21 eV lower).", "The sums count the calculated bands' states within 1.2 eV of the band edges, with BoltzTraP2's limit on the Fermi function's argument (fd._FD_XMAX) set to 60. For the second set, our script finds the mean squared velocity at each energy in bins of 0.005 meV, on up to eight randomly shifted k-meshes.", "BoltzTraP2 interpolated the bands from 590 k-points that symmetry leaves distinct, and misses further points near the edges by about 1 meV. The crystal's lattice planes lie up to 9.7 Å apart, so each k-point near a band edge was put on a line of 12 across the zone, at right angles to those planes. As a check, the sums were repeated with lines of half as many, and with a Fourier series that is smoother from one line to the next, each time with other random shifts. That changes the given tables of Seebeck coefficients and conductivities by 3% or less, with a coefficient's size taken as at least 86 μV/K and at most 500.", "The highest power factor is sought among the dopings of 10¹⁷ to 10²¹ per cm³ that give the coefficient the carriers' own sign, and leave the Fermi level within 0.5 eV of the gap. At 600 and 900 K it is still rising at one of those limits. At 600 K its coefficient is under 100 μV/K in size, so the carriers' own conduction of heat would leave a poor thermoelectric.", "The remaining notes are on the crystal's structure and ground state.", "The crystal lies 7 meV per atom above another structure of this formula, one from OQMD in space group Pnma too but with its atoms arranged differently."]}, "run_times": {"this_property": ["r²SCAN+SOC single point with band energies, 6 runs (20 atoms, 24 k-points): from 22 s (bands at 5 k-points) to 80 s (bands at 47 k-points) on 16 vCPUs (AMD EPYC), summing to 5.3 min.", "Gaussian-process model of a hybrid's correction to the bands, 3 runs: 2 s each on 4 vCPUs (AMD EPYC), summing to 6 s.", "HSE06+SOC single point with band energies, 4 runs (20 atoms, 8 k-points, light settings): from 80 s (bands at 6 k-points) to 2.1 min (bands at 9 k-points) on 32 vCPUs (AMD EPYC), summing to 6.8 min.", "r²SCAN+SOC single point with band energies, 6 runs (20 atoms, 24 k-points, bands at 62 k-points): 50 s to 4.7 min each on 16 vCPUs (Intel Xeon), summing to 15 min.", "BoltzTraP2, band interpolation and Boltzmann transport, 3 runs (20 atoms, 17 bands): from 12 s (590 irreducible k-points) to 33 s (525 irreducible k-points) on 4 vCPUs (AMD EPYC), summing to 75 s.", "BoltzTraP2, band interpolation and search for valleys (20 atoms, 17 bands, 224 irreducible k-points): 2 s on 4 vCPUs (AMD EPYC).", "Together these used 9.0 vCPU-hours."]}}